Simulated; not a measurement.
{"formula": "Y3NiSn7", "space_group": "Amm2", "property": "electric field gradients and quadrupole couplings", "method": {"name": "r²SCAN", "program": "dft", "known_error": "In our tests on 74 crystals, 83 quadrupole couplings of various elements lay typically 10% from the measured ones, and within 25% four times in five, though small ones can be far off."}, "notes": ["Spin–orbit coupling is left out, which can move the gradients at and beside Sn. In our tests it moved some heavy elements' by next to nothing, and Bi's in Bi₂Se₃ by over half."], "caution": "Some of these results are doubtful; see the notes after them.", "values": {"sites": null}, "structure": {"cell": {"a": 4.49, "b": 4.466, "c": 26.874}, "sites": [["Y", "2a", 0, 0, 0], ["Y", "2a", 0, 0, 0.372], ["Y", "2b", 0.5, 0, 0.6861], ["Ni", "2b", 0.5, 0, 0.5559], ["Sn", "2a", 0, 0, 0.1877], ["Sn", "2a", 0, 0, 0.5961], ["Sn", "2a", 0, 0, 0.7811], ["Sn", "2b", 0.5, 0, 0.0961], ["Sn", "2b", 0.5, 0, 0.2815], ["Sn", "2b", 0.5, 0, 0.4646], ["Sn", "2b", 0.5, 0, 0.8945]], "relaxed_in": "r²SCAN", "starting_structure": "a guess, made by putting other elements into another crystal's structure, and relaxing or resizing it with learned potentials"}, "ground_state": {"method": "r²SCAN", "program": "dft", "energy_above_hull_meV_per_atom": 43, "magnetic_order": "none"}, "notes_on_the_results": {"notes": ["The gradients are for atoms at rest. Vzz is the tensor's principal value of largest size, in 10²¹ V/m², and η its asymmetry. C_Q is the size of eQVzz/h, for ⁶¹Ni, which has spin 3/2 and Q = +162 mb (Stone, IAEA, INDC(NDS)-0833, 2021). A site's number counts its element's sites in the structure's order. None is given as a value, since a gradient at Ni didn't settle.", "The gradient at Ni didn't settle, since its Vzz of about +0.15 changes by 0.06 on a coarser mesh of k-points.", "Vzz at other sites: Y1 −0.54, Y2 +0.96 (with η = 0.96, so of unsure sign), Y3 −0.39, Sn1 +22.7, Sn2 +17.2, Sn3 −8.43, Sn4 +18.5, Sn5 −9.03, Sn6 +7.74, Sn7 −16.7.", "At another element's site that isn't called unsure, a coarser mesh of k-points may change the gradient by up to a quarter, or by 0.04 × 10²¹ V/m² where it is small."]}, "run_times": {"this_property": ["r²SCAN single point with electric field gradients, 2 runs (11 atoms): 14 s (432 k-points) and 43 s (720 k-points) on 16 vCPUs (AMD EPYC)."]}}